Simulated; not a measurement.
{"formula": "Ba4CaSn3O12", "space_group": "Im-3m", "property": "electric field gradients and quadrupole couplings", "method": {"name": "r²SCAN", "program": "dft", "known_error": "In our tests on 74 crystals, none a known magnet or with a U, 83 quadrupole couplings lay typically 10% from the measured ones, but small ones can be far off, and in four salts with nearly degenerate d orbitals Fe's Mössbauer splittings were mostly 1.6 to 3 times too large."}, "notes": ["The gradients are for atoms at rest. Vzz is the tensor's principal value of largest size. A coupling is the size of eQVzz/h, for the isotope's tabulated quadrupole moment Q (Stone, IAEA, INDC(NDS)-0833, 2021). A site's number counts its element's sites in the structure's order.", "Spin–orbit coupling is left out, which can move the gradients at and beside Sn. In our tests it moved some heavy elements' by next to nothing, and Bi's in Bi₂Se₃ by over half.", "The gradients are those of the magnetic state, whose order, uneven filling of the orbitals or slight distortion can give a site a gradient or an asymmetry that the structure's symmetry forbids. Where it makes a site's atoms differ, the largest is given. An NQR line leaves out the hyperfine field of that order, which would split it.", "The remaining notes are on the crystal's structure and ground state.", "r²SCAN can give a metal moments that are too large, or that the real one lacks, and can choose the wrong order."], "caution": "Some of these results are doubtful; see the notes after them.", "structure": {"cell": {"a": 8.435}, "sites": [["Ba", "8c", 0.25, 0.25, 0.25], ["Ca", "2a", 0, 0, 0], ["Sn", "6b", 0, 0.5, 0.5], ["O", "12d", 0.25, 0, 0.5], ["O", "12e", 0.2654, 0, 0]], "relaxed_in": "r²SCAN", "starting_structure": "a calculated one from the Alexandria database"}, "values": {"sites": {"Ba": {"Vzz_1e21_V_per_m2": 1.48, "asymmetry": 0.0, "isotope": "137Ba", "quadrupole_coupling_size_MHz": 8.43, "highest_NQR_line_MHz": 4.22}, "Ca": {"Vzz_1e21_V_per_m2": 0.0}, "Sn": {"Vzz_1e21_V_per_m2": -18.3, "asymmetry": 0.0}, "O1": {"Vzz_1e21_V_per_m2": 6.41, "asymmetry": 0.0, "Vzz_axis": "along ⟨100⟩ (towards a neighbouring Sn)", "isotope": "17O", "quadrupole_coupling_size_MHz": 3.97, "highest_NQR_line_MHz": 1.19}, "O2": {"Vzz_1e21_V_per_m2": 3.48, "asymmetry": 0.0, "Vzz_axis": "along ⟨100⟩ (towards a neighbouring Sn)", "isotope": "17O", "quadrupole_coupling_size_MHz": 2.15, "highest_NQR_line_MHz": 0.646}}}, "ground_state": {"method": "r²SCAN", "program": "dft", "energy_above_hull_meV_per_atom": 83, "magnetic_order": "ferromagnetic"}, "notes_on_the_results": {"notes": ["By Löwdin's projections, O1's p orbital along the axis of Vzz holds 1.56 electrons, and the two across it 1.72 each on average; O2's p orbital along the axis of Vzz holds 1.59 electrons, and the two across it 1.69 each on average. These counts move charge from anions to cations, so they compare only between sites with like neighbours, and to about 0.03 electron. In our tests an imbalance of under 0.2 electron followed the gradient poorly.", "At Ba and Sn, a coarser mesh of k-points may change the gradient by up to a quarter, or by 0.04 × 10²¹ V/m² where it is small.", "The remaining notes are on the crystal's structure and ground state.", "The ground state's Fermi level lies about 0.3 eV below a gap of about 3.5 eV, with 2 holes between them for every 20 atoms. The crystal's carriers and moments are those of holes in its anions' p bands. A functional without exact exchange spreads such holes too far, and so can a hybrid on the same symmetric structure. A real crystal would probably trap them, on single anions or in bonds between two, and not be a magnetic metal."]}, "run_times": {"this_property": ["r²SCAN single point with electric field gradients, 2 runs (20 atoms, spin-polarised): 10 s (7×7×7 k-mesh) and 37 s (9×9×9 k-mesh) on 16 vCPUs.", "r²SCAN single point (20 atoms, 8×8×8 k-mesh, spin-polarised): 15 s on 16 vCPUs (AMD EPYC).", "Together these used 17 vCPU-minutes."]}}